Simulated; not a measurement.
{"formula": "TiAlGe", "space_group": "Cmcm", "property": "electric field gradients and quadrupole couplings", "method": {"name": "r²SCAN", "program": "dft", "known_error": "In our tests on 74 crystals, 83 quadrupole couplings of various elements lay typically 10% from the measured ones, and within 25% four times in five, though small ones can be far off."}, "notes": ["The gradients are for atoms at rest. Vzz is the tensor's principal value of largest size. A coupling is the size of eQVzz/h, for the isotope's tabulated quadrupole moment Q (Stone, IAEA, INDC(NDS)-0833, 2021)."], "caution": "Some of these results are doubtful; see the notes after them.", "values": {"sites": {"Ti": {"Vzz_1e21_V_per_m2": -2.76, "asymmetry": 0.73, "isotope": "49Ti", "quadrupole_coupling_size_MHz": 16.5, "highest_NQR_line_MHz": 3.33}, "Al": {"Vzz_1e21_V_per_m2": 0.88, "asymmetry": 0.22, "Vzz_axis": "along b", "isotope": "27Al", "quadrupole_coupling_size_MHz": 3.14, "highest_NQR_line_MHz": 0.932}, "Ge": {"Vzz_1e21_V_per_m2": 13.0, "asymmetry": 0.5, "isotope": "73Ge", "quadrupole_coupling_size_MHz": 61.8, "highest_NQR_line_MHz": 10.1}}}, "structure": {"cell": {"a": 3.762, "b": 13.455, "c": 3.722}, "sites": [["Ti", "4c", 0, 0.0888, 0.25], ["Al", "4c", 0, 0.7508, 0.25], ["Ge", "4c", 0, 0.4248, 0.25]], "relaxed_in": "r²SCAN", "starting_structure": "a calculated one, made by putting other elements into a structure from the Materials Project or the Crystallography Open Database and relaxing it with the learned potential PET-OMat"}, "ground_state": {"method": "r²SCAN", "program": "dft", "energy_above_hull_meV_per_atom": 46, "magnetic_order": "none"}, "notes_on_the_results": {"notes": ["By Löwdin's projections, Al's p orbital along the axis of Vzz holds 0.75 electrons, and the two across it 0.74 each on average. These counts move charge from anions to cations, so they compare only between sites with like neighbours, and to about 0.03 electron. In our tests an imbalance of under 0.2 electron followed the gradient poorly.", "At Ti and Ge, a coarser mesh of k-points may change the gradient by up to a quarter, or by 0.04 × 10²¹ V/m² where it is small."]}, "run_times": {"this_property": ["r²SCAN single point with electric field gradients (6 atoms, 3,960 k-points): 11 s on 16 vCPUs (AMD EPYC).", "r²SCAN single point with electric field gradients (6 atoms, 1,944 k-points): 23 s on 4 vCPUs (AMD EPYC).", "r²SCAN single point (6 atoms, 896 k-points): 15 s on 4 vCPUs (AMD EPYC).", "Together these used 5.5 vCPU-minutes."]}}